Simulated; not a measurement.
{"formula": "NdZnSbO", "space_group": "P4/nmm", "property": "large polarons", "method": {"name": "r²SCAN, by Fröhlich's model and Feynman's solution of it, from the band masses, the Born charges and the vibrations at Γ", "program": "our DFT code", "known_error": "In our tests on six simple semiconductors and halides, the electrons' coupling lay within 20% of the value that follows from measurements in five (listed by Devreese, arXiv:cond-mat/0004497) and was half of it in CuCl (whose measured phonon we took from memory), and holes, edges of d or f bands and compounds of Pb, Bi or Po weren't tested; none of those tests used our PAW files with 4f in the core."}, "notes": ["Spin–orbit coupling is left out. Where an edge is made of the levels of Sb, other than s levels, it can change that carrier's mass severalfold, and the other values change with the mass.", "With 4f held in the core, the band edges are those of the other electrons, and the real crystal may have a 4f level between them.", "Masses are in electron masses, at the polar phonons' energy from each band edge, and α is the Fröhlich coupling. The model leaves out short-range forces, which can trap a carrier whatever its α.", "Here k is in the reciprocal vectors of the cell that is given.", "The remaining notes are on the crystal's structure and ground state.", "Nd is calculated as trivalent, with its 4f electrons held in the core, so their moment and levels are left out. Its PAW file is pslibrary's, regenerated with an added f projector that was set by agreement with VASP.", "The ground state's band edges weren't searched for again with spin–orbit coupling, so its gap with that may be too wide. The ground state's two gaps alone don't show whether spin–orbit coupling has inverted the bands.", "With spin–orbit coupling a gap in r²SCAN is usually too narrow, unless the bands are inverted, so it needn't be nearer the real one than the gap without.", "The ground state's values with spin–orbit coupling are our DFT code's without it, plus the changes that VASP finds in r²SCAN, since our DFT code can't add it with our PAW files that hold 4f electrons in the core."], "caution": "Some of these results are doubtful; see the notes after them.", "structure": {"origin_choice": 2, "cell": {"a": 4.171, "c": 9.57}, "sites": [["Nd", "2c", 0.25, 0.25, 0.3829], ["Zn", "2a", 0.75, 0.25, 0], ["Sb", "2c", 0.25, 0.25, 0.8191], ["O", "2b", 0.75, 0.25, 0.5]], "relaxed_in": "r²SCAN", "starting_structure": "a calculated one from the Materials Project"}, "values": {"electron_frohlich_coupling": 0.605, "electron_polaron_binding_meV": 19, "electron_polaron_mass_m_e": 0.21, "hole_frohlich_coupling": 1.01, "hole_polaron_binding_meV": 32, "hole_polaron_mass_m_e": null, "mean_longitudinal_polar_phonon_meV": 31}, "ground_state": {"method": "r²SCAN", "program": "our DFT code", "energy_above_hull_meV_per_atom": 0, "magnetic_order_without_4f_moments": "none"}, "notes_on_the_results": {"notes": ["ε∞ is 10.35 and ε₀ is 23.8, and 1/ε∞ − 1/ε₀, as a mean over directions, is 0.0552. The longitudinal polar modes that screen most lie between 11 and 60 meV. One mean stands for them only roughly.", "Electrons, at Γ: the conductivity mass is 0.19, and α uses ⟨√m⟩² = 0.23. Summed over the polar modes, α is 0.60, and with a mean phonon of 32 meV the length √(ħ/2mω) is 22.8 Å. The polaron is bound by 19.5 meV, and its mass is 0.21. With the band's anisotropy, the coupling adds to the polaron's mass, to first order, as α = 0.74 would in a round band. By direction and band, the masses run from about 0.13 to 1.7 or more, so one mass stands for them only roughly.", "Holes, at a point near k = (0.13, 0, 0): the conductivity mass is 0.38, and α uses ⟨√m⟩² = 0.68. Summed over the polar modes, α is 1.01, and with a mean phonon of 32 meV the length √(ħ/2mω) is 13.3 Å. The polaron is bound by 32.5 meV, and its mass is 0.52. With the band's anisotropy, the coupling adds to the polaron's mass, to first order, as α = 1.73 would in a round band. By direction and band, the masses run from about 0.12 to 7.7 or more, so one mass stands for them only roughly. The conductivity mass and the polaron's mass are unsure, since they depend on how the band is interpolated and averaged between the calculated directions. So the polaron's mass counts as no value.", "Each band within 0.12 eV of an edge is calculated out to 0.4 Å⁻¹ from it, and interpolated smoothly between the calculated directions. The conductivity mass is from the carriers' mean squared speed in those bands, by Boltzmann's weights. Their kT is set to two fifths of the phonons' energy, so that a parabolic band's current would be carried at that energy.", "For the coupling and the range of masses, a band is taken as a parabola in each direction, which understates α and the polaron's mass where it flattens further out. Where it doesn't reach the phonons' energy, the parabola is fitted where it comes nearest to that, and is rough. In the coupling, a split-off band counts by its Boltzmann factor at 300 K, or is left out if it's over 0.04 eV away and flat in some direction. A polaron's mass is the conductivity mass times the factor that Feynman's whole solution gives for the ellipsoid that best fits its band.", "With so narrow a calculated gap, ε∞ and a light band's mass can be far off, and the polarons' values with them.", "Spin–orbit coupling more than halves the gap in r²SCAN, so these values, which leave it out, may be far off.", "The remaining notes are on the crystal's structure and ground state.", "Without spin–orbit coupling, a narrow gap in r²SCAN of a compound of Sb, Te, Hg or Tl can be too wide as well as too narrow."]}, "run_times": {"this_property": ["Our DFT code, r²SCAN DFPT Γ-point phonons, permittivity and Born charges with their ground state (8 atoms, 256 k-points, 1,024-point k-mesh for the field's response in a reduced basis, 2,048-point k-mesh for the sum of the electric susceptibility): 3.3 min on 16 vCPUs (AMD EPYC).", "Our DFT code, r²SCAN single point with band energies, 2 runs (8 atoms, 128 k-points): 12 s (bands at 49 k-points) and 13 s (bands at 98 k-points) on 4 vCPUs (AMD EPYC).", "Our DFT code, r²SCAN single point with band energies (8 atoms, 128 k-points, bands at 169 k-points): 15 s on 16 vCPUs (Intel Xeon).", "Together these used 58 vCPU-minutes."]}}